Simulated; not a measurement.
{"material": "amorphous SiO₂/largely crystalline HfO₂ with an oxide layer of 75% Ga and 25% Nb", "family": "dipole layers between amorphous silica and largely crystalline hafnia", "design": {"dopant": "Nb", "codopant": "Ga", "share": 75}, "added_cations_1e14_per_cm2": {"Ga": 5.44, "Nb": 1.81}, "method": "Learned potentials made this structure. NEP89 quenched the two films, and PET-MAD relaxed them, and then, with every mass set to 25 u, melted the middle of the stack at 5000 K, held it at 3200 K for 4.5 ps, cooled it to 1400 K in 9 ps and then to 100 K, and relaxed it. r²SCAN at 500 eV (PAW, Γ point, dipole correction) then relaxed it for up to 12 steps, towards 0.12 eV/Å. Atoms tagged 0 stayed where the potentials put them, and those tagged 2 moved as one body. The undoped stacks' and crystalline oxides' values were calculated beforehand in the DFT code, with the same PAW files. A threshold shift is the vacuum step of a blank, which is the same stack with a layer of HfO₂, less this stack's.", "check_against_measurements": "This method missed its check: for six elements, differences between mean shifts were 0.32 V off, where 0.25 was allowed and predicting no change gives 0.44. That supports a large change's direction, and not its size. The other quantities are unchecked. No measured shift was compared for Ga. No measured shift was compared for Nb.", "limits": "There is no silicon channel, gate metal or fixed charge, and the layer was put at the interface by hand. The potentials have no explicit long-range electrostatics. PET-MAD's energies favour large dipoles more than r²SCAN's do, so it probably exaggerates differences between layers. The slab's free faces can set its gap. The melt's height is fixed by an assumed volume for each oxide, which the added thickness mostly repeats.", "note": "This is one small glass. Its step scatters from glass to glass by 0.6 to 1.2 V, depending on the layer, so only the mean of many is a prediction. A state's shares are as the DFT code divides it among the atoms, and another division would give other shares.", "zero_of_the_shifts": "The blank only adds HfO₂ to HfO₂, which should shift nothing, yet its vacuum step lies 0.26 ± 0.05 V from that of the stack with no layer, for an unknown cause. So the zero of these shifts is unsure by about that much, and those from the blank were mostly more negative than the measured ones.", "threshold_shift_of_all_cells_V": {"mean": 0.107, "standard_error": 0.062, "cells": 126, "mean_from_the_stack_with_no_layer": 0.369}, "r2SCAN": {"vacuum_step_hafnia_less_silica_eV": -1.954, "slab_gap_eV": 3.311, "highest_filled_state_shares": {"Si": 0.0, "O": 0.94, "Hf": 0.02, "Ga": 0.03, "Nb": 0.0}, "lowest_empty_state_shares": {"Si": 0.0, "O": 0.32, "Hf": 0.09, "Ga": 0.01, "Nb": 0.58}, "threshold_shift_V": 0.581, "largest_force_left_eV_per_angstrom": 0.081, "dopants": {"Ga": {"effective_coordination_number": 4.02, "oxygen_bond_angstrom": 1.856, "share_of_its_oxygens_on_Si": 0.29, "share_of_its_oxygens_on_Hf": 0.62}, "Nb": {"effective_coordination_number": 4.42, "oxygen_bond_angstrom": 1.906, "share_of_its_oxygens_on_Si": 0.11, "share_of_its_oxygens_on_Hf": 0.56}}, "Si_O_Si_bridges": 41, "oxygens_on_one_Si": 14, "O_O_bonds": 0}, "structure_from_the_learned_potentials": {"cell_angstrom": [10.5, 10.5, 29.0], "elements": "Si Si Si O Si O Si O O O O Si Si Si Si O O Si O Si Si O O Si O Si O O Si O O Si O Si O Si Si O Si Si Si O O O O O O O O Si O O O O Si O O O O O O O O O O O O O O O O O O Hf Hf O O O O O O O O O Hf O O O O O O O O Hf O O O Hf O Hf O O Hf O Hf Hf Hf O O O Hf O O Hf Hf O O Hf O O Hf Hf O O O Hf Hf O O Hf Hf O Hf O O O O Hf Hf O O Hf O O Ga O O O O Ga Ga Ga Ga Nb O Nb O O O O O O O O O Ga", "tags": "1011110001110111010111011010011010000100011100000101010010010000010101112111121121112221222121112212112211222222221122221121211112112121121212211111111111111111111111", "positions_angstrom": [[4.914, 9.72, 13.667], [4.583, 10.281, 6.256], [5.864, 5.781, 11.172], [10.067, 8.953, 10.407], [10.304, 6.658, 15.589], [8.306, 4.062, 10.2], [7.96, 3.932, 8.642], [3.571, 0.845, 5.498], [2.392, 4.998, 7.76], [2.34, 1.348, 12.719], [5.919, 6.748, 9.859], [7.824, 0.064, 13.499], [2.43, 1.911, 6.015], [3.493, 0.868, 11.686], [4.627, 3.139, 10.531], [3.046, 0.774, 10.087], [4.439, 0.126, 7.859], [3.183, 5.502, 11.178], [9.932, 1.533, 7.514], [8.55, 5.291, 11.235], [9.412, 10.287, 11.105], [2.033, 8.636, 19.781], [4.771, 2.489, 9.036], [2.494, 9.39, 15.07], [5.746, 4.246, 10.664], [3.667, 1.329, 8.66], [4.486, 6.057, 11.98], [2.744, 3.464, 5.587], [8.448, 7.494, 6.813], [3.489, 5.96, 14.837], [4.197, 10.0, 12.232], [3.612, 7.319, 6.543], [1.973, 5.775, 12.228], [7.721, 10.218, 6.074], [0.664, 5.128, 5.894], [2.115, 6.365, 8.591], [6.062, 6.389, 8.281], [10.364, 0.471, 12.217], [2.249, 4.91, 6.135], [8.604, 1.15, 8.368], [9.87, 1.815, 5.91], [3.2, 3.932, 10.79], [1.364, 0.03, 15.217], [8.935, 6.626, 10.425], [9.361, 3.34, 5.573], [0.924, 1.578, 5.446], [7.606, 2.42, 8.183], [9.434, 7.773, 8.091], [8.337, 8.736, 5.772], [9.931, 7.548, 9.592], [4.711, 6.505, 7.421], [4.696, 1.974, 11.635], [7.852, 10.403, 7.687], [8.067, 9.978, 11.998], [9.651, 4.77, 6.316], [9.295, 4.494, 7.889], [3.15, 6.368, 9.834], [6.132, 10.405, 5.729], [3.072, 6.178, 5.487], [9.592, 4.706, 12.244], [4.128, 8.732, 5.957], [7.008, 7.414, 7.506], [8.808, 6.131, 5.982], [6.715, 4.896, 8.271], [2.352, 7.602, 7.552], [8.523, 9.706, 14.66], [8.712, 0.802, 5.331], [0.268, 8.099, 16.196], [2.51, 1.845, 7.642], [9.008, 0.8, 9.89], [6.218, 0.167, 13.771], [0.747, 6.628, 9.389], [8.706, 1.683, 23.596], [3.07, 6.85, 19.496], [8.487, 10.393, 19.524], [1.575, 10.257, 18.014], [6.91, 0.079, 18.143], [8.675, 3.434, 21.641], [2.612, 2.146, 16.663], [7.531, 2.917, 17.851], [1.021, 8.669, 23.669], [4.503, 8.845, 20.027], [7.284, 5.16, 19.267], [2.252, 8.631, 13.668], [4.83, 5.171, 22.126], [8.709, 8.675, 23.605], [8.673, 10.422, 21.649], [1.396, 6.784, 18.281], [5.95, 3.424, 21.829], [3.46, 1.675, 23.608], [8.678, 6.933, 21.64], [4.656, 1.584, 20.015], [0.705, 6.927, 21.84], [4.746, 7.054, 15.837], [0.636, 3.38, 14.115], [9.801, 5.198, 19.901], [3.461, 8.666, 23.596], [7.419, 6.924, 23.222], [2.098, 1.808, 19.389], [10.086, 5.179, 22.127], [5.893, 3.488, 13.805], [6.49, 8.309, 16.627], [7.414, 3.429, 23.222], [3.426, 6.904, 21.648], [8.317, 6.842, 19.602], [3.023, 10.426, 19.547], [10.086, 8.674, 22.138], [3.42, 10.428, 21.651], [3.421, 3.415, 21.642], [3.459, 5.162, 23.602], [10.086, 1.676, 22.134], [1.019, 1.677, 23.664], [1.016, 5.177, 23.66], [7.417, 10.426, 23.23], [5.62, 8.941, 18.334], [4.571, 5.255, 19.95], [0.698, 3.426, 21.843], [2.17, 10.422, 23.239], [6.27, 8.672, 23.653], [0.699, 10.424, 21.856], [8.729, 3.303, 19.445], [8.466, 8.593, 16.274], [6.265, 5.175, 23.651], [3.13, 8.456, 16.205], [8.706, 5.183, 23.592], [0.467, 8.566, 18.294], [3.391, 3.322, 19.592], [7.182, 8.524, 19.565], [10.374, 3.345, 18.094], [2.169, 6.918, 23.232], [0.678, 1.312, 13.808], [9.788, 8.732, 20.032], [4.829, 1.676, 22.131], [4.452, 7.188, 18.056], [6.267, 1.682, 23.655], [9.772, 1.527, 19.887], [4.868, 3.36, 18.216], [4.837, 8.67, 22.129], [0.94, 1.565, 17.491], [5.945, 10.425, 21.845], [9.401, 9.95, 17.738], [2.17, 3.422, 23.23], [5.951, 6.921, 21.831], [4.361, 0.124, 17.907], [9.991, 3.636, 15.717], [9.167, 7.289, 17.94], [8.75, 6.894, 15.285], [8.261, 3.953, 15.305], [5.145, 8.223, 14.138], [2.417, 6.858, 13.776], [0.59, 4.855, 13.09], [5.687, 5.106, 18.301], [4.067, 1.152, 16.276], [6.973, 2.705, 14.859], [0.102, 5.27, 16.464], [6.12, 1.82, 18.457], [5.754, 5.509, 16.569], [2.139, 4.827, 19.359], [0.626, 6.347, 14.212], [7.21, 5.794, 12.025], [7.286, 1.749, 19.978], [5.79, 1.787, 16.248], [8.245, 1.622, 13.775], [3.872, 10.455, 14.816], [10.293, 1.841, 15.86], [0.552, 5.117, 18.393]]}, "structure_after_r2SCAN": {"cell_angstrom": [10.5, 10.5, 29.0], "elements": "Si Si Si O Si O Si O O O O Si Si Si Si O O Si O Si Si O O Si O Si O O Si O O Si O Si O Si Si O Si Si Si O O O O O O O O Si O O O O Si O O O O O O O O O O O O O O O O O O Hf Hf O O O O O O O O O Hf O O O O O O O O Hf O O O Hf O Hf O O Hf O Hf Hf Hf O O O Hf O O Hf Hf O O Hf O O Hf Hf O O O Hf Hf O O Hf Hf O Hf O O O O Hf Hf O O Hf O O Ga O O O O Ga Ga Ga Ga Nb O Nb O O O O O O O O O Ga", "tags": "1011110001110111010111011010011010000100011100000101010010010000010101112111121121112221222121112212112211222222221122221121211112112121121212211111111111111111111111", "positions_angstrom": [[5.05, 9.571, 13.576], [4.583, 10.281, 6.256], [5.881, 5.772, 11.168], [10.155, 8.951, 10.351], [10.467, 6.515, 15.555], [8.32, 4.08, 10.201], [7.96, 3.932, 8.642], [3.571, 0.845, 5.498], [2.392, 4.998, 7.76], [2.486, 1.2, 12.732], [5.925, 6.742, 9.86], [7.947, -0.014, 13.453], [2.43, 1.911, 6.015], [3.616, 0.774, 11.657], [4.673, 3.103, 10.54], [3.09, 0.735, 10.085], [4.439, 0.126, 7.859], [3.211, 5.45, 11.13], [9.932, 1.533, 7.514], [8.56, 5.307, 11.242], [9.494, 10.268, 11.056], [2.28, 8.438, 19.703], [4.771, 2.489, 9.036], [2.645, 9.228, 15.005], [5.773, 4.23, 10.678], [3.667, 1.329, 8.66], [4.489, 6.031, 11.959], [2.744, 3.464, 5.587], [8.448, 7.494, 6.813], [3.657, 5.779, 14.778], [4.346, 9.894, 12.144], [3.612, 7.319, 6.543], [2.001, 5.703, 12.167], [7.721, 10.218, 6.074], [0.664, 5.128, 5.894], [2.115, 6.365, 8.591], [6.062, 6.389, 8.281], [10.466, 0.437, 12.16], [2.249, 4.91, 6.135], [8.604, 1.15, 8.368], [9.87, 1.815, 5.91], [3.238, 3.873, 10.79], [1.516, -0.131, 15.191], [8.946, 6.649, 10.44], [9.361, 3.34, 5.573], [0.924, 1.578, 5.446], [7.606, 2.42, 8.183], [9.434, 7.773, 8.091], [8.337, 8.736, 5.772], [9.949, 7.537, 9.581], [4.711, 6.505, 7.421], [4.785, 1.914, 11.616], [7.852, 10.403, 7.687], [8.175, 9.906, 11.954], [9.651, 4.77, 6.316], [9.295, 4.494, 7.889], [3.171, 6.339, 9.809], [6.132, 10.405, 5.729], [3.072, 6.178, 5.487], [9.589, 4.742, 12.276], [4.128, 8.732, 5.957], [7.008, 7.414, 7.506], [8.808, 6.131, 5.982], [6.715, 4.896, 8.271], [2.352, 7.602, 7.552], [8.722, 9.655, 14.594], [8.712, 0.802, 5.331], [0.488, 7.949, 16.127], [2.51, 1.845, 7.642], [9.036, 0.8, 9.881], [6.35, 0.005, 13.739], [0.748, 6.596, 9.386], [8.957, 1.496, 23.49], [3.314, 6.668, 19.393], [8.733, 10.212, 19.424], [1.838, 10.06, 17.936], [7.169, -0.111, 18.032], [8.927, 3.247, 21.536], [2.801, 1.961, 16.603], [7.767, 2.735, 17.741], [1.273, 8.482, 23.563], [4.753, 8.665, 19.924], [7.53, 4.981, 19.157], [2.389, 8.469, 13.607], [5.082, 4.984, 22.02], [8.961, 8.488, 23.499], [8.924, 10.235, 21.544], [1.635, 6.595, 18.192], [6.202, 3.238, 21.723], [3.712, 1.489, 23.502], [8.93, 6.746, 21.534], [4.912, 1.4, 19.91], [0.957, 6.74, 21.734], [4.933, 6.887, 15.729], [0.73, 3.243, 14.0], [10.046, 5.03, 19.801], [3.713, 8.479, 23.49], [7.671, 6.737, 23.116], [2.343, 1.611, 19.295], [10.337, 4.992, 22.021], [6.027, 3.432, 13.775], [6.698, 8.159, 16.506], [7.666, 3.242, 23.116], [3.678, 6.718, 21.542], [8.565, 6.666, 19.498], [3.265, 10.231, 19.448], [10.337, 8.487, 22.033], [3.672, 10.241, 21.545], [3.673, 3.228, 21.536], [3.711, 4.975, 23.496], [10.338, 1.49, 22.028], [1.271, 1.49, 23.558], [1.268, 4.99, 23.554], [7.669, 10.239, 23.124], [5.867, 8.762, 18.23], [4.823, 5.074, 19.842], [0.95, 3.24, 21.737], [2.422, 10.236, 23.133], [6.522, 8.485, 23.548], [0.951, 10.237, 21.75], [8.965, 3.119, 19.332], [8.669, 8.506, 16.184], [6.516, 4.988, 23.545], [3.318, 8.286, 16.117], [8.958, 4.996, 23.487], [0.722, 8.386, 18.206], [3.623, 3.123, 19.481], [7.416, 8.335, 19.465], [10.616, 3.154, 18.028], [2.421, 6.732, 23.127], [0.814, 1.178, 13.775], [10.031, 8.543, 19.933], [5.081, 1.489, 22.026], [4.663, 7.038, 17.939], [6.519, 1.495, 23.549], [10.021, 1.335, 19.785], [5.112, 3.178, 18.118], [5.089, 8.483, 22.023], [1.129, 1.342, 17.407], [6.197, 10.239, 21.739], [9.681, 9.828, 17.651], [2.421, 3.236, 23.125], [6.203, 6.734, 21.725], [4.614, -0.046, 17.805], [10.144, 3.496, 15.636], [9.386, 7.158, 17.84], [8.934, 6.818, 15.202], [8.432, 3.891, 15.243], [5.285, 8.068, 14.03], [2.566, 6.695, 13.738], [0.649, 4.746, 13.012], [5.932, 4.917, 18.198], [4.258, 0.987, 16.18], [7.118, 2.658, 14.82], [0.225, 5.12, 16.432], [6.351, 1.624, 18.348], [5.957, 5.341, 16.473], [2.388, 4.637, 19.255], [0.798, 6.164, 14.21], [7.218, 5.808, 12.03], [7.528, 1.57, 19.87], [5.98, 1.625, 16.172], [8.334, 1.551, 13.715], [4.014, 10.292, 14.734], [10.46, 1.71, 15.794], [0.795, 4.926, 18.302]]}, "run_times": ["melt and quench of 2 cells with the learned potential PET-MAD, 64 runs (166 atoms): 2,062 to 4,913 s each on 4 vCPUs (AMD EPYC, Intel Xeon).", "r²SCAN relaxation, 128 runs (166 atoms): 105 to 1,262 s each on 16 vCPUs (AMD EPYC, Intel Xeon).", "HSE06 single point, 4 runs (166 atoms): 441 to 734 s each on 16 vCPUs (AMD EPYC)."]}